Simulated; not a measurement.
{"series": "Core levels after a step on hydroxylated wurtzite ZnO(0001), with 5.6 bridging OH per nm²: first MMe₃ binds at O–H and loses Me as CH₄; and in this step H₂O replaces the grafted group's Me with OH, releasing CH₄", "what_changes": "the central atom M", "about": "These values are gathered from the members' own records, and the series may have further members that aren't given here. A pair of members is compared in the methods that have both. The methods disagree on it if two put it in opposite orders, each by more than any stated margin, and it's otherwise too close to tell if one is within that margin. Signs are counted likewise. A percentage is null where the mean size is within the margin. Agreement between methods doesn't show that they're right.", "quantities": [{"quantity": "O 1s binding energy from the clean face's vacuum level, in eV", "methods_and_checks": ["Plane-wave PAW DFT in VASP 6.6.1, as the difference of total energies with and without a core hole, corrected on a surface for the hole's periodic images. Each functional takes the same structure, which r²SCAN+rVV10 in our DFT code relaxed, mostly from a learned potential's proposal. Each element's binding energies are tied to one measured line, so the functionals' agreement on their size shows little, and it's their changes between members that test them. The runs have a frozen core, and on our test molecules r²SCAN's 2p shifts of Al, Si, P and S were on average 6 to 7% larger than all-electron PySCF's, by up to 0.6 eV, and some metals' were off by as large a share or more. A small shift whose initial- and final-state parts nearly cancel can be off by a larger one. A member with unlike atoms of an element gives the sort that its note names. Unless the quantity names an element, that atom can be of another element from one member to the next, as the one that binds comes first. Outside metals each face has its own zero, its vacuum level, so a change of binding energy between faces includes that of their potentials, and spectra wouldn't show it as it stands. Members can differ in their site and coverage, and their own records have the known errors."], "members": [{"member": "Ga", "note": "1s of O in CH4GaO, bonded to H and Ga, and to Zn of the surface; its own record has a doubt; its sort is unchecked against measurements", "r²SCAN": 535.05, "HSE06": 535.01, "PBEsol": 535.05}, {"member": "In", "note": "1s of O in CH4InO, bonded to H and In, and to Zn of the surface; its own record has a doubt; its sort is unchecked against measurements", "r²SCAN": 534.72, "HSE06": 534.69, "PBEsol": 534.72}], "agreement": {"margin": 0.1, "all methods": {"on_each_member's_sign": {"agree": 2, "disagree": 0}, "on_each_pair's_order": {"agree": 1, "disagree": 0}}, "HSE06 against r²SCAN": {"on_each_member's_sign": {"agree": 2, "disagree": 0}, "on_each_pair's_order": {"agree": 1, "disagree": 0}, "mean_difference": -0.035, "mean_absolute_difference_as_percent_of_the_mean_size": 0.0, "mean_absolute_difference_in_changes_between_members_as_percent_of_their_mean_size": 3.0}, "PBEsol against r²SCAN": {"on_each_member's_sign": {"agree": 2, "disagree": 0}, "on_each_pair's_order": {"agree": 1, "disagree": 0}, "mean_difference": 0.0, "mean_absolute_difference_as_percent_of_the_mean_size": 0.0, "mean_absolute_difference_in_changes_between_members_as_percent_of_their_mean_size": 0.0}}}, {"quantity": "C 1s binding energy from the clean face's vacuum level, in eV", "methods_and_checks": ["Plane-wave PAW DFT in VASP 6.6.1, as the difference of total energies with and without a core hole, corrected on a surface for the hole's periodic images. Each functional takes the same structure, which r²SCAN+rVV10 in our DFT code relaxed, mostly from a learned potential's proposal. Each element's binding energies are tied to one measured line, so the functionals' agreement on their size shows little, and it's their changes between members that test them. The runs have a frozen core, and on our test molecules r²SCAN's 2p shifts of Al, Si, P and S were on average 6 to 7% larger than all-electron PySCF's, by up to 0.6 eV, and some metals' were off by as large a share or more. A small shift whose initial- and final-state parts nearly cancel can be off by a larger one. A member with unlike atoms of an element gives the sort that its note names. Unless the quantity names an element, that atom can be of another element from one member to the next, as the one that binds comes first. Outside metals each face has its own zero, its vacuum level, so a change of binding energy between faces includes that of their potentials, and spectra wouldn't show it as it stands. Members can differ in their site and coverage, and their own records have the known errors."], "members": [{"member": "Ga", "note": "1s of C in CH4GaO, bonded to 3 H and Ga; its own record has a doubt; its sort is unchecked against measurements", "r²SCAN": 287.53, "HSE06": 287.57, "PBEsol": 287.62}, {"member": "In", "note": "1s of C in CH4InO, bonded to 3 H and In; its own record has a doubt; its sort is unchecked against measurements", "r²SCAN": 287.69, "HSE06": 287.79, "PBEsol": 287.78}], "agreement": {"margin": 0.1, "all methods": {"on_each_member's_sign": {"agree": 2, "disagree": 0}, "on_each_pair's_order": {"agree": 1, "disagree": 0}}, "HSE06 against r²SCAN": {"on_each_member's_sign": {"agree": 2, "disagree": 0}, "on_each_pair's_order": {"agree": 1, "disagree": 0}, "mean_difference": 0.07, "mean_absolute_difference_as_percent_of_the_mean_size": 0.0, "mean_absolute_difference_in_changes_between_members_as_percent_of_their_mean_size": 37.5}, "PBEsol against r²SCAN": {"on_each_member's_sign": {"agree": 2, "disagree": 0}, "on_each_pair's_order": {"agree": 1, "disagree": 0}, "mean_difference": 0.09, "mean_absolute_difference_as_percent_of_the_mean_size": 0.0, "mean_absolute_difference_in_changes_between_members_as_percent_of_their_mean_size": 0.0}}}, {"quantity": "shift from the substrate's own line, of a surface atom that the species has changed, in eV", "methods_and_checks": ["Plane-wave PAW DFT in VASP 6.6.1, as the difference of total energies with and without a core hole, corrected on a surface for the hole's periodic images. Each functional takes the same structure, which r²SCAN+rVV10 in our DFT code relaxed, mostly from a learned potential's proposal. Each element's binding energies are tied to one measured line, so the functionals' agreement on their size shows little, and it's their changes between members that test them. The runs have a frozen core, and on our test molecules r²SCAN's 2p shifts of Al, Si, P and S were on average 6 to 7% larger than all-electron PySCF's, by up to 0.6 eV, and some metals' were off by as large a share or more. A small shift whose initial- and final-state parts nearly cancel can be off by a larger one. A member with unlike atoms of an element gives the sort that its note names. Unless the quantity names an element, that atom can be of another element from one member to the next, as the one that binds comes first. Outside metals each face has its own zero, its vacuum level, so a change of binding energy between faces includes that of their potentials, and spectra wouldn't show it as it stands. Members can differ in their site and coverage, and their own records have the known errors."], "members": [{"member": "Ga", "note": "1s of surface O bonded to 2 Zn, and to Ga of the species; its own record has a doubt; its sort is unchecked against measurements. Its polar slab has a field that, by a PBEsol test of one ending, lowers the top's lines against the substrate's own by roughly 0.2 eV, which can be most of a shift.", "r²SCAN": -0.72, "HSE06": -0.66, "PBEsol": -0.73}, {"member": "In", "note": "1s of surface O bonded to 2 Zn, and to In of the species; its own record has a doubt; its sort is unchecked against measurements. Its polar slab has a field that, by a PBEsol test of one ending, lowers the top's lines against the substrate's own by roughly 0.2 eV, which can be most of a shift.", "r²SCAN": -0.88, "HSE06": -0.81, "PBEsol": -0.89}], "agreement": {"margin": 0.1, "all methods": {"on_each_member's_sign": {"agree": 2, "disagree": 0}, "on_each_pair's_order": {"agree": 1, "disagree": 0}}, "HSE06 against r²SCAN": {"on_each_member's_sign": {"agree": 2, "disagree": 0}, "on_each_pair's_order": {"agree": 1, "disagree": 0}, "mean_difference": 0.065, "mean_absolute_difference_as_percent_of_the_mean_size": 8.1, "mean_absolute_difference_in_changes_between_members_as_percent_of_their_mean_size": 6.3}, "PBEsol against r²SCAN": {"on_each_member's_sign": {"agree": 2, "disagree": 0}, "on_each_pair's_order": {"agree": 1, "disagree": 0}, "mean_difference": -0.01, "mean_absolute_difference_as_percent_of_the_mean_size": 1.3, "mean_absolute_difference_in_changes_between_members_as_percent_of_their_mean_size": 0.0}}}]}